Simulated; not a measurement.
{"material": "amorphous SiO₂/largely crystalline HfO₂ with an oxide layer of 75% Tb and 25% Sc", "family": "dipole layers between amorphous silica and largely crystalline hafnia", "design": {"dopant": "Sc", "codopant": "Tb", "share": 75}, "added_cations_1e14_per_cm2": {"Sc": 1.81, "Tb": 5.44}, "method": "Learned potentials made this structure. NEP89 quenched the two films, and PET-MAD relaxed them, and then, with every mass set to 25 u, melted the middle of the stack at 5000 K, held it at 3200 K for 4.5 ps, cooled it to 1400 K in 9 ps and then to 100 K, and relaxed it. r²SCAN in our DFT code at 500 eV (PAW, Γ point, dipole correction) then relaxed it for up to 12 steps, towards 0.12 eV/Å. Atoms tagged 0 stayed where the potentials put them, and those tagged 2 moved as one body. The undoped stacks' and crystalline oxides' values were calculated beforehand in our DFT code, with the same PAW files. A threshold shift is the vacuum step of a blank, which is the same stack with a layer of HfO₂, less this stack's. The learned potential is poor for open 4f shells, so it melted Y in place of Tb, and only the DFT relaxation tells the two apart. There Tb is trivalent, with its 4f electrons held in the core, so their levels are left out of the gap.", "check_against_measurements": "This method missed its check: for six elements, differences between mean shifts were 0.32 V off, where 0.25 was allowed and predicting no change gives 0.44. That supports a large change's direction, and not its size. The other quantities are unchecked. Measured with Sc alone, in other stacks: −0.05 V for a whole film of its oxide, with fixed charge taken out (Adachi et al., ECS Transactions 11(4), 157, 2007). No measured shift was compared for Tb.", "limits": "There is no silicon channel, gate metal or fixed charge, and the layer was put at the interface by hand. The potentials have no explicit long-range electrostatics. PET-MAD's energies favour large dipoles more than r²SCAN's do, so it probably exaggerates differences between layers. The slab's free faces can set its gap. The melt's height is fixed by an assumed volume for each oxide, which the added thickness mostly repeats.", "note": "This is one small glass. Its step scatters from glass to glass by 0.6 to 1.2 V, depending on the layer, so only the mean of many is a prediction. A state's shares are as our DFT code divides it among the atoms, and another division would give other shares.", "caution": "Some of these results are doubtful; see the notes after them.", "zero_of_the_shifts": "The blank only adds HfO₂ to HfO₂, which should shift nothing, yet its vacuum step lies 0.26 ± 0.05 V from that of the stack with no layer, for an unknown cause. So the zero of these shifts is unsure by about that much, and those from the blank were mostly more negative than the measured ones. This layer's mean shift is negative from the blank and positive from the stack with no layer, so the calculation doesn't show which way it moves a threshold.", "threshold_shift_of_all_cells_V": {"mean": -0.254, "standard_error": 0.078, "cells": 127, "mean_from_the_stack_with_no_layer": 0.014}, "r2SCAN": {"vacuum_step_hafnia_less_silica_eV": -1.751, "slab_gap_eV": 3.27, "highest_filled_state_shares": {"O": 0.95, "Si": 0.02, "Hf": 0.0, "Sc": 0.0, "Tb": 0.02}, "lowest_empty_state_shares": {"O": 0.39, "Si": 0.0, "Hf": 0.61, "Sc": 0.0, "Tb": 0.0}, "threshold_shift_V": 0.783, "largest_force_left_eV_per_angstrom": 0.079, "dopants": {"Sc": {"effective_coordination_number": 5.78, "oxygen_bond_angstrom": 2.097, "share_of_its_oxygens_on_Si": 0.5, "share_of_its_oxygens_on_Hf": 0.75}, "Tb": {"effective_coordination_number": 5.61, "oxygen_bond_angstrom": 2.277, "share_of_its_oxygens_on_Si": 0.6, "share_of_its_oxygens_on_Hf": 0.6}}, "Si_O_Si_bridges": 36, "oxygens_on_one_Si": 23, "O_O_bonds": 0}, "structure_from_the_learned_potentials": {"cell_angstrom": [10.5, 10.5, 29.0], "elements": "O O O Si O O Si O O Si Si Si O O Si Si O Si O Si O Si Si Si O O Si O Si O O O Si Si O O Si O O Si O O Si O O O O O O O O O O Si O Si Si O O Si O O O O O O O O Si O O O O Hf Hf O O O O O O O O Hf Hf O O Hf O O O Hf O O O O Hf Hf O O O O Hf O Hf O O O Hf O Hf Hf O O O O O Hf Hf Hf O O O Hf Hf O O Hf O Hf O O O Hf O Hf O O O O Hf O Hf O O Sc O O O Tb Tb O Tb O Sc O O Tb O O O O Tb Tb", "tags": "01101111001111000100001000001101110101111011110100001100111001111000101021211221222121121211111111222211122221221211122112212211122222112112221111111111111111111111", "positions_angstrom": [[9.99, 1.163, 5.35], [8.066, 1.833, 9.785], [1.372, 6.873, 12.719], [6.334, 0.602, 7.14], [10.279, 8.334, 9.31], [3.005, 6.613, 14.864], [2.803, 1.695, 11.226], [7.518, 6.978, 14.337], [8.33, 4.993, 7.843], [7.31, 4.896, 9.107], [0.55, 1.891, 9.262], [5.75, 7.572, 9.64], [8.418, 9.726, 10.47], [2.129, 1.949, 9.737], [10.016, 8.405, 7.731], [2.273, 7.023, 6.96], [2.165, 5.665, 6.062], [6.959, 8.467, 14.691], [5.89, 4.426, 8.426], [10.462, 2.546, 6.139], [2.137, 4.033, 8.132], [7.879, 7.685, 5.917], [4.342, 4.516, 11.577], [8.198, 4.75, 6.226], [9.816, 9.944, 7.23], [5.176, 10.099, 6.588], [4.969, 8.501, 6.81], [7.59, 0.715, 6.122], [8.771, 2.908, 10.756], [6.845, 6.459, 9.487], [8.616, 7.689, 7.355], [5.906, 4.631, 11.835], [0.613, 5.496, 12.088], [9.897, 4.113, 16.338], [2.608, 6.528, 8.485], [8.064, 4.311, 10.355], [9.007, 10.452, 5.905], [1.647, 1.468, 12.349], [3.827, 4.988, 10.079], [7.396, 0.393, 10.045], [5.164, 0.847, 13.865], [3.49, 7.952, 6.366], [2.919, 6.845, 13.27], [8.12, 9.013, 15.785], [10.307, 2.916, 10.297], [3.612, 2.84, 14.824], [8.546, 9.016, 5.153], [9.513, 5.611, 12.248], [6.987, 0.029, 8.505], [0.841, 7.789, 7.01], [8.214, 6.169, 5.383], [1.482, 3.083, 5.779], [5.506, 8.233, 11.001], [5.055, 2.203, 14.831], [6.249, 7.796, 6.072], [5.566, 3.624, 7.028], [2.376, 5.171, 9.366], [3.482, 8.386, 13.013], [0.116, 0.386, 9.624], [2.477, 4.132, 6.547], [10.492, 2.224, 7.722], [8.39, 2.65, 12.303], [6.412, 0.559, 11.324], [0.145, 9.315, 11.779], [3.681, 5.625, 12.564], [5.664, 2.043, 7.34], [4.088, 3.887, 6.399], [4.992, 8.235, 8.399], [10.034, 9.563, 10.352], [6.736, 4.058, 5.979], [1.222, 5.343, 10.497], [9.41, 3.754, 5.796], [3.518, 0.377, 21.833], [8.877, 0.541, 19.605], [2.105, 5.633, 22.318], [2.305, 2.139, 20.226], [2.666, 9.135, 19.986], [8.726, 2.135, 23.797], [8.728, 9.131, 23.799], [2.278, 5.72, 20.252], [0.99, 0.384, 22.032], [6.241, 3.885, 22.033], [0.668, 9.134, 23.844], [6.197, 5.757, 18.317], [10.022, 0.383, 23.425], [4.641, 2.423, 19.318], [10.292, 0.168, 17.949], [2.106, 9.133, 22.318], [0.166, 8.64, 16.242], [8.727, 5.635, 23.8], [9.999, 2.178, 19.87], [8.64, 3.814, 19.657], [7.483, 2.013, 20.139], [2.361, 0.504, 18.116], [7.55, 5.674, 20.189], [8.456, 0.94, 14.722], [1.086, 5.832, 18.537], [6.212, 1.936, 18.17], [8.769, 7.378, 21.84], [3.476, 9.131, 23.791], [8.77, 0.379, 21.842], [0.668, 2.134, 23.846], [1.547, 9.106, 17.742], [8.022, 9.105, 19.932], [9.74, 10.479, 15.883], [6.242, 0.386, 22.032], [3.517, 3.881, 21.835], [0.989, 3.883, 22.03], [4.77, 7.383, 23.419], [9.471, 3.588, 17.821], [7.358, 9.134, 22.325], [2.104, 2.134, 22.317], [0.172, 7.756, 18.868], [5.916, 2.134, 23.846], [5.331, 0.064, 18.789], [5.52, 1.875, 16.369], [8.823, 4.707, 15.301], [4.769, 0.382, 23.418], [10.022, 3.883, 23.424], [7.171, 1.23, 13.311], [7.776, 0.619, 17.903], [0.991, 7.383, 22.032], [6.243, 7.385, 22.034], [3.423, 3.922, 19.765], [4.77, 3.883, 23.419], [5.916, 5.633, 23.847], [5.231, 7.692, 18.511], [4.004, 7.338, 16.355], [0.214, 5.53, 16.712], [7.356, 2.135, 22.324], [3.475, 2.132, 23.788], [3.476, 5.635, 23.789], [0.669, 5.632, 23.844], [10.022, 7.383, 23.424], [0.788, 0.376, 14.755], [8.931, 7.218, 19.713], [3.519, 7.379, 21.833], [6.972, 3.854, 18.359], [2.989, 9.058, 16.461], [8.767, 3.882, 21.842], [7.357, 5.634, 22.326], [5.916, 9.136, 23.846], [3.583, 0.509, 19.652], [4.771, 5.409, 19.679], [2.099, 4.068, 18.261], [4.99, 9.72, 12.292], [7.924, 7.033, 17.884], [10.01, 5.406, 19.73], [3.741, 2.969, 11.667], [9.2, 6.976, 15.876], [6.669, 9.136, 17.755], [0.368, 2.869, 15.987], [1.612, 2.658, 14.172], [3.521, 0.231, 11.381], [3.703, 7.28, 19.769], [2.587, 7.112, 17.992], [6.788, 9.467, 13.452], [0.941, 2.176, 18.218], [6.38, 2.952, 14.132], [1.127, 4.287, 12.999], [5.687, 8.404, 15.738], [5.147, 5.669, 16.725], [7.666, 4.848, 13.169], [1.7, 9.849, 13.003]]}, "structure_after_r2SCAN": {"cell_angstrom": [10.5, 10.5, 29.0], "elements": "O O O Si O O Si O O Si Si Si O O Si Si O Si O Si O Si Si Si O O Si O Si O O O Si Si O O Si O O Si O O Si O O O O O O O O O O Si O Si Si O O Si O O O O O O O O Si O O O O Hf Hf O O O O O O O O Hf Hf O O Hf O O O Hf O O O O Hf Hf O O O O Hf O Hf O O O Hf O Hf Hf O O O O O Hf Hf Hf O O O Hf Hf O O Hf O Hf O O O Hf O Hf O O O O Hf O Hf O O Sc O O O Tb Tb O Tb O Sc O O Tb O O O O Tb Tb", "tags": "01101111001111000100001000001101110101111011110100001100111001111000101021211221222121121211111111222211122221221211122112212211122222112112221111111111111111111111", "positions_angstrom": [[9.99, 1.163, 5.35], [8.092, 1.894, 9.674], [1.482, 6.921, 12.57], [6.334, 0.602, 7.14], [10.232, 8.332, 9.317], [3.006, 6.482, 14.735], [2.811, 1.611, 11.112], [7.544, 6.948, 14.047], [8.33, 4.993, 7.843], [7.31, 4.896, 9.107], [0.593, 1.85, 9.218], [5.801, 7.596, 9.614], [8.432, 9.835, 10.503], [2.19, 1.875, 9.612], [10.016, 8.405, 7.731], [2.273, 7.023, 6.96], [2.165, 5.665, 6.062], [7.046, 8.439, 14.433], [5.89, 4.426, 8.426], [10.462, 2.546, 6.139], [2.137, 4.033, 8.132], [7.879, 7.685, 5.917], [4.349, 4.419, 11.471], [8.198, 4.75, 6.226], [9.816, 9.944, 7.23], [5.176, 10.099, 6.588], [4.969, 8.501, 6.81], [7.59, 0.715, 6.122], [8.842, 2.922, 10.659], [6.87, 6.465, 9.465], [8.616, 7.689, 7.355], [5.925, 4.494, 11.609], [0.637, 5.567, 12.006], [9.936, 4.033, 16.062], [2.608, 6.528, 8.485], [8.164, 4.363, 10.335], [9.007, 10.452, 5.905], [1.612, 1.376, 12.183], [3.785, 4.903, 10.018], [7.412, 0.465, 9.998], [5.194, 0.82, 13.728], [3.49, 7.952, 6.366], [3.009, 6.792, 13.156], [8.23, 8.942, 15.51], [10.387, 2.901, 10.249], [3.691, 2.883, 14.682], [8.546, 9.016, 5.153], [9.561, 5.742, 12.242], [6.987, 0.029, 8.505], [0.841, 7.789, 7.01], [8.214, 6.169, 5.383], [1.482, 3.083, 5.779], [5.583, 8.252, 10.975], [5.103, 2.191, 14.659], [6.249, 7.796, 6.072], [5.566, 3.624, 7.028], [2.351, 5.167, 9.332], [3.621, 8.318, 12.969], [0.159, 0.358, 9.623], [2.477, 4.132, 6.547], [10.492, 2.224, 7.722], [8.474, 2.626, 12.199], [6.389, 0.657, 11.227], [0.104, 9.267, 11.795], [3.78, 5.568, 12.472], [5.664, 2.043, 7.34], [4.088, 3.887, 6.399], [4.992, 8.235, 8.399], [10.026, 9.564, 10.362], [6.736, 4.058, 5.979], [1.176, 5.366, 10.423], [9.41, 3.754, 5.796], [3.626, 0.287, 21.512], [9.007, 0.454, 19.312], [2.213, 5.544, 21.996], [2.394, 2.058, 19.905], [2.769, 9.05, 19.676], [8.834, 2.045, 23.476], [8.836, 9.041, 23.477], [2.377, 5.634, 19.935], [1.098, 0.294, 21.711], [6.349, 3.795, 21.712], [0.776, 9.045, 23.523], [6.32, 5.671, 17.961], [10.13, 0.293, 23.104], [4.743, 2.326, 19.054], [10.418, 0.05, 17.728], [2.214, 9.044, 21.997], [0.272, 8.572, 15.944], [8.835, 5.545, 23.479], [10.102, 2.1, 19.577], [8.732, 3.738, 19.357], [7.59, 1.923, 19.843], [2.493, 0.43, 17.794], [7.653, 5.599, 19.875], [8.543, 0.934, 14.556], [1.192, 5.754, 18.212], [6.331, 1.844, 17.933], [8.877, 7.288, 21.519], [3.584, 9.042, 23.47], [8.878, 0.289, 21.52], [0.776, 2.045, 23.524], [1.665, 9.038, 17.425], [8.125, 9.014, 19.619], [9.804, 10.427, 15.678], [6.35, 0.296, 21.711], [3.625, 3.791, 21.513], [1.097, 3.794, 21.708], [4.878, 7.294, 23.098], [9.538, 3.501, 17.543], [7.466, 9.045, 22.004], [2.212, 2.045, 21.996], [0.287, 7.672, 18.561], [6.024, 2.044, 23.525], [5.46, -0.032, 18.541], [5.585, 1.81, 16.172], [8.825, 4.62, 15.069], [4.877, 0.293, 23.097], [10.13, 3.793, 23.102], [7.234, 1.223, 13.174], [7.923, 0.554, 17.598], [1.099, 7.293, 21.71], [6.351, 7.295, 21.713], [3.527, 3.837, 19.441], [4.878, 3.794, 23.097], [6.024, 5.544, 23.525], [5.328, 7.6, 18.186], [4.124, 7.285, 16.095], [0.283, 5.433, 16.413], [7.464, 2.045, 22.003], [3.583, 2.042, 23.467], [3.584, 5.545, 23.468], [0.777, 5.543, 23.523], [10.13, 7.293, 23.102], [0.888, 0.356, 14.636], [9.046, 7.126, 19.38], [3.627, 7.29, 21.512], [7.058, 3.769, 18.077], [3.088, 8.998, 16.129], [8.875, 3.792, 21.52], [7.465, 5.545, 22.005], [6.024, 9.046, 23.524], [3.689, 0.429, 19.339], [4.86, 5.314, 19.296], [2.217, 4.002, 17.935], [5.033, 9.736, 12.223], [8.049, 6.946, 17.558], [10.12, 5.32, 19.406], [3.699, 2.895, 11.627], [9.339, 6.905, 15.473], [6.807, 9.052, 17.474], [0.403, 2.788, 15.72], [1.711, 2.647, 13.953], [3.528, 0.157, 11.296], [3.813, 7.184, 19.451], [2.696, 7.049, 17.689], [6.896, 9.502, 13.252], [1.047, 2.101, 17.91], [6.422, 2.935, 13.967], [1.152, 4.356, 12.91], [5.778, 8.388, 15.47], [5.322, 5.624, 16.349], [7.669, 4.824, 12.984], [1.769, 9.752, 12.927]]}, "notes_on_the_results": {"known_limit": "Where our DFT code holds a lanthanide's 4f shell in the core, it uses pslibrary's PAW files with an added f projector. That projector was set by agreement with VASP, so a repeat in VASP isn't wholly independent. "}, "run_times": ["melt and quench of 2 cells with the learned potential PET-MAD, 64 runs (164 atoms): 1,965 to 4,419 s each on 4 vCPUs (AMD EPYC, Intel Xeon).", "r²SCAN relaxation in our DFT code, 128 runs (164 atoms): 109 to 863 s each on 16 vCPUs (AMD EPYC, Intel Xeon).", "HSE06 single point in our DFT code, 4 runs (164 atoms): 542 to 845 s each on 16 vCPUs (AMD EPYC, Intel Xeon)."]}